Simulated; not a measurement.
{"formula": "Fe2Ni5Pt2", "space_group": "C2/m", "property": "electric field gradients and quadrupole couplings", "method": {"name": "r²SCAN", "program": "our DFT code", "known_error": "These runs use our DFT code's usual PAW data, as the ground state did."}, "notes": ["The gradients are for atoms at rest. Vzz is the tensor's principal value of largest size. A coupling is the size of eQVzz/h, for the isotope's tabulated quadrupole moment Q (Stone, IAEA, INDC(NDS)-0833, 2021). A site's number counts its element's sites in the structure's order.", "Spin–orbit coupling is left out, which can move the gradients at and beside Pt. In our tests it moved some heavy elements' by next to nothing, and Bi's in Bi₂Se₃ by over half.", "We haven't compared a gradient at Pt with measurement, so the known error doesn't cover it.", "The gradients are those of the magnetic state, whose order, uneven filling of the orbitals or slight distortion can give a site a gradient or an asymmetry that the structure's symmetry forbids. Where it makes a site's atoms differ, the largest is given. An NQR line leaves out the hyperfine field of that order, which would split it.", "The remaining notes are on the crystal's structure and ground state.", "r²SCAN puts the magnetic metals Cr, Fe and Co too low in energy beside many of their compounds, so one that has been made can seem unstable, most of all where that element is among its competing phases.", "r²SCAN can give a metal moments that are too large, or that the real one lacks, and can choose the wrong order."], "caution": "Some of these results are doubtful; see the notes after them.", "structure": {"cell": {"a": 13.193, "b": 2.618, "c": 6.916, "beta": 113.86}, "sites": [["Fe", "4i", 0.4867, 0, 0.6724], ["Ni", "2a", 0, 0, 0], ["Ni", "4i", 0.1427, 0, 0.6643], ["Ni", "4i", 0.3354, 0, 0.0157], ["Pt", "4i", 0.1822, 0, 0.3164]], "relaxed_in": "r²SCAN", "starting_structure": "a calculated one from the Alexandria database"}, "values": {"sites": {"Fe": {"Vzz_1e21_V_per_m2": 2.5, "asymmetry": 0.52}, "Ni1": {"Vzz_1e21_V_per_m2": -1.89, "asymmetry": 0.7, "isotope": "61Ni", "quadrupole_coupling_size_MHz": 7.4, "highest_NQR_line_MHz": 3.99}, "Ni2": {"Vzz_1e21_V_per_m2": 0.79, "asymmetry": 0.82, "isotope": "61Ni", "quadrupole_coupling_size_MHz": 3.08, "highest_NQR_line_MHz": 1.7}, "Ni3": {"Vzz_1e21_V_per_m2": 1.23, "asymmetry": 0.84, "isotope": "61Ni", "quadrupole_coupling_size_MHz": 4.8, "highest_NQR_line_MHz": 2.67}, "Pt": {"Vzz_1e21_V_per_m2": -9.6, "asymmetry": 0.59, "Vzz_axis": "along b (towards a neighbouring Pt)"}}}, "ground_state": {"method": "r²SCAN", "program": "our DFT code", "energy_above_hull_meV_per_atom": 128, "magnetic_order": "ferromagnetic"}, "notes_on_the_results": {"notes": ["By Löwdin's projections in our DFT code, Pt's d orbitals hold 9.04 electrons, and dxy + dx²−y² − (dxz + dyz)/2 − dz² is +0.05, with z along the axis of Vzz. These counts move charge from anions to cations, so they compare only between sites with like neighbours, and to about 0.03 electron. A positive imbalance makes Vzz more positive, but uneven p orbitals, which aren't counted, often outweigh it.", "The gradient at Pt is what is left of large parts that cancel.", "The gradient at Ni1, Ni2 and Ni3 is less sure than the known error says. In our repeats of gradients over 0.3 × 10²¹ V/m² that passed our other checks, our DFT code's and VASP's sizes differed by over a quarter at 17 of 48 sites of Ni, against 4% of the sites of most other elements.", "At Fe, Ni1, Ni2 and Ni3, a coarser mesh of k-points may change the gradient by up to a quarter, or by 0.04 × 10²¹ V/m² where it is small.", "Where the asymmetry is near 1, Vzz's sign and axis say little."]}, "run_times": {"this_property": ["Our DFT code, r²SCAN single point with electric field gradients (9 atoms, 4,096 k-points, spin-polarised): 5.9 min on 16 vCPUs (Intel Xeon).", "Our DFT code, r²SCAN single point with electric field gradients on a coarser k-mesh as a check (9 atoms, 1,728 k-points, spin-polarised): 79 s on 16 vCPUs (Intel Xeon).", "Our DFT code, r²SCAN single point (9 atoms, 875 k-points, spin-polarised): 2.0 min on 16 vCPUs (Intel Xeon).", "Together these used 2.5 vCPU-hours."]}}